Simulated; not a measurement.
{"formula": "Ca4P2O", "space_group": "I4/mmm", "property": "surface energy and band edges", "of": {"face": "(1 0 1)", "terminations": ["CaO, with Ca at 0.74 Å beneath it as cut", "Ca, with P at 0.82 Å beneath it as cut"]}, "method": {"name": "r²SCAN on a slab, with HSE06 for the band edges that are marked so", "program": "dft", "known_error": "In our tests on ten faces, ionisation energies were on average 0.4 eV off in HSE06 and 0.8 in r²SCAN, and up to 1.1 and 1.7 too low (MgO), and seven faces' affinities 0.3 and 0.4 eV off on average, and up to 0.9 and 1.2; the surface energy is untested."}, "notes": ["The cut breaks 17.0 Ca–P (3.04 to 3.22 Å) and 5.7 Ca–O (2.24 to 2.61 Å) bonds per nm², for the two new faces together.", "The slab's two sides differ, so its energy and stress are their means, and any pair of numbers is in the order of the terminations.", "The slab is bare and stoichiometric. A learned potential (PET-OMat) chose its cut and starting positions, from which r²SCAN relaxed it, with its middle held. A reconstruction may have been missed.", "The remaining notes are on the crystal's structure and ground state.", "The gap in r²SCAN is typically 20 to 30% too narrow, by our tests."], "structure": {"cell": {"a": 4.486, "c": 15.042}, "sites": [["Ca", "4c", 0, 0.5, 0], ["Ca", "4e", 0, 0, 0.1732], ["P", "4e", 0, 0, 0.3638], ["O", "2a", 0, 0, 0]], "relaxed_in": "r²SCAN", "starting_structure": "a calculated one from the Materials Project", "slab": {"atoms": 42, "thickness_A": 25.8, "surface_cell": {"a": 4.49, "b": 8.16, "gamma": 105.9}}}, "values": {"mean_surface_energy_J_per_m2": 0.81, "ionisation_energy_eV": [2.62, 2.98], "electron_affinity_eV": [1.0, 1.36], "ionisation_energy_hse06_eV": [2.83, 3.21], "electron_affinity_hse06_eV": [0.78, 1.16], "mean_tensile_surface_stress_averaged_over_directions_N_per_m": 0.4, "outer_atoms_move_out_from_slab_middle_A": [{"Ca": 0.0, "O": -0.08}, {"Ca": -0.6}]}, "ground_state": {"method": "r²SCAN", "program": "dft", "energy_above_hull_meV_per_atom": 0, "magnetic_order": "none"}, "notes_on_the_results": {"notes": ["Another cut of this face gives 0.81 J/m²."]}, "run_times": {"this_property": ["The learned potential PET-OMat, first guess at the structure, which DFT may not use (7 atoms): 14 s on 4 vCPUs (AMD EPYC).", "The learned potential PET-OMat, screening and relaxations of candidate slabs, 4 runs (at most 128 atoms): from 28 s (1 face) to 6.2 min (14 faces) on 16 vCPUs (AMD EPYC), summing to 8.2 min.", "r²SCAN relaxation in a fixed cell, 2 runs (16 k-points, cell with vacuum): 13 s (14 atoms, 4 steps) and 17 s (21 atoms, 2 steps) on 4 vCPUs (AMD EPYC).", "r²SCAN relaxation in a fixed cell, 8 runs (cell with vacuum): from 23 s (28 atoms, 8 k-points, 5 steps) to 79 s (84 atoms, 8 k-points, 5 steps) on 16 vCPUs (AMD EPYC), summing to 6.9 min.", "r²SCAN single point, 9 runs: from 7 s (7 atoms, 100 k-points) to 34 s (56 atoms, 3 k-points, cell with vacuum) on 4 vCPUs (AMD EPYC), summing to 2.0 min.", "r²SCAN single point, 11 runs (cell with vacuum): from 19 s (56 atoms, 6 k-points) to 85 s (84 atoms, 10 k-points) on 16 vCPUs (AMD EPYC), summing to 6.4 min.", "r²SCAN single point with band energies, 5 runs (cell with vacuum): from 15 s (21 atoms, 25 k-points, bands at 23 k-points) to 2.2 min (42 atoms, 15 k-points, bands at 35 k-points) on 16 vCPUs (AMD EPYC), summing to 8.2 min.", "r²SCAN single point with band energies (7 atoms, 75 k-points, bands at 1 k-point): 5 s on 4 vCPUs (AMD EPYC).", "HSE06 single point with band energies (7 atoms, 75 k-points, bands at 1 k-point): 16 s on 16 vCPUs (AMD EPYC).", "HSE06 single point, 5 runs (cell with vacuum): from 27 s (14 atoms, 9 k-points) to 2.6 h (56 atoms, 4 k-points) on 16 vCPUs (AMD EPYC), summing to 5.1 h.", "Together these used 90 vCPU-hours.", "These runs were for 5 cuts of its faces together."]}}